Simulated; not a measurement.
{"formula": "V4C3", "space_group": "Cmmm", "property": "surface energy and work function", "of": {"face": "(1 1 0)", "termination": "half a plane of C, with 2 V at 1.22 Å beneath it as cut"}, "method": {"name": "r²SCAN on a slab", "program": "dft", "known_error": "In our r²SCAN tests, work functions were 0.2 eV too low on average and up to 0.7 (37 faces of 16 crystals), and five elements' mean surface energies within 21% of measurement; compounds' are untested."}, "notes": ["The surface stress is rough: in our test on one face of a metal, it went from 0.8 to 1.9 N/m with the mesh and the thickness.", "The cut leaves half of one plane on each side, and a face that ends in a whole plane can have very different values.", "The cut breaks 41.0 V–V (2.88 to 2.97 Å) and 20.5 V–C (2.05 to 2.06 Å) bonds per nm², for the two new faces together.", "The slab is bare and stoichiometric. A learned potential (PET-OMat) chose its cut and starting positions, from which r²SCAN relaxed it. A reconstruction may have been missed, and no other thickness was tried."], "values": {"surface_energy_J_per_m2": 2.92, "work_function_eV": 5.11, "tensile_surface_stress_averaged_over_directions_N_per_m": 0.3, "outer_atoms_move_out_from_slab_middle_A": {"C": -0.12}}, "structure": {"cell": {"a": 5.757, "b": 8.237, "c": 2.911}, "sites": [["V", "4g", 0.2581, 0, 0], ["V", "4j", 0, 0.2578, 0.5], ["C", "2c", 0.5, 0, 0.5], ["C", "4e", 0.25, 0.25, 0]], "relaxed_in": "r²SCAN", "starting_structure": "a calculated one from the Alexandria database", "slab": {"atoms": 42, "thickness_A": 14.2, "surface_cell": {"a": 5.02, "b": 5.82, "gamma": 90.0}}}, "ground_state": {"method": "r²SCAN", "program": "dft", "energy_above_hull_meV_per_atom": 64, "magnetic_order": "none"}, "notes_on_the_results": {"notes": ["Another cut of this face gives 3.37 J/m², as the mean of its two sides."]}, "run_times": {"this_property": ["The learned potential PET-OMat, first guess at the structure, which DFT may not use (7 atoms): 10 s on 4 vCPUs (AMD EPYC).", "The learned potential PET-OMat, screening and relaxations of candidate slabs, 3 runs (at most 112 atoms): from 41 s (1 face) to 2.8 min (13 faces) on 16 vCPUs, summing to 4.7 min.", "r²SCAN relaxation in a fixed cell, 3 runs (cell with vacuum): from 29 s (21 atoms, 104 k-points, 5 steps) to 37 s (42 atoms, 56 k-points, 5 steps) on 16 vCPUs (AMD EPYC), summing to 96 s.", "r²SCAN single point, 4 runs: from 13 s (7 atoms, 2,926 k-points) to 46 s (42 atoms, 110 k-points, cell with vacuum) on 16 vCPUs (AMD EPYC), summing to 2.1 min.", "r²SCAN single point, 3 runs: from 29 s (7 atoms, 3,040 k-points) to 84 s (7 atoms, 3,200 k-points) on 4 vCPUs, summing to 3.1 min.", "r²SCAN single point (14 atoms, 1,540 k-points): 18 s on 16 vCPUs (AMD EPYC).", "r²SCAN relaxation in a fixed cell (28 atoms, 91 k-points, cell with vacuum, 5 steps): 27 s on 16 vCPUs (AMD EPYC).", "Together these used 2.7 vCPU-hours.", "These runs were for 4 cuts of its faces together."]}}